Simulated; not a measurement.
{"formula": "SrZrO3", "space_group": "Pnma", "property": "an insulator's quasiparticle gap, as photoemission measures it", "method": {"name": "G₀W₀, starting from the crystal as relaxed in r²SCAN", "program": "dft", "settings": {"start": "r²SCAN"}, "as_run": ["G₀W₀ from r²SCAN, by the DFT code, on the structure that r²SCAN relaxed in the DFT code, with the screening's full dependence on frequency and without spin–orbit coupling or phonons."], "by_quantity": ["band gap, least direct gap: G₀W₀ from r²SCAN"], "in_general": "One step of many-body perturbation theory corrects a starting functional's band edges for screened exchange and correlation. Excitons, phonons and spin–orbit coupling, which usually lower absorption edges, are left out. Started from r²SCAN it averaged 0.1 eV above 24 simple solids' measured gaps, and started from HSE06 0.3, scattering by 0.2. From r²SCAN, shallow filled d levels left gaps too narrow, by 1.4 eV in CuCl and 0.5 in ZnO, probably partly because our basis is incomplete. The DFT code calculates the quasiparticle levels. Our own scripts extrapolate them in plane waves and k-points, interpolate the corrections onto the crystal's denser bands, and for heavy atoms may estimate spin–orbit coupling from its effect in r²SCAN."}, "notes": ["G₀W₀ from r²SCAN, by the DFT code, on the structure that r²SCAN relaxed in the DFT code, with the screening's full dependence on frequency and without spin–orbit coupling or phonons."], "caution": "Some of these results are doubtful; see the notes after them.", "values": {"band_gap_by_G₀W₀_from_r²SCAN_in_eV": 5.9, "least_direct_gap_by_G₀W₀_from_r²SCAN_in_eV": 5.93, "excess_of_the_least_direct_gap_over_the_band_gap_by_G₀W₀_from_r²SCAN_in_eV": 0.03}, "structure": {"cell": {"a": 5.839, "b": 8.209, "c": 5.794}, "sites": [["Sr", "4c", 0.0303, 0.25, 0.4933], ["Zr", "4a", 0, 0, 0], ["O", "4c", 0.4814, 0.25, 0.5744], ["O", "8d", 0.2147, 0.5393, 0.7145]], "relaxed_in": "r²SCAN", "starting_structure": "a measured one from the Crystallography Open Database"}, "notes_on_the_results": {"notes": ["Band gap by G₀W₀: 5.90 eV, indirect, from the zone-boundary point k = (0.5, 0, 0.5) to Γ. The least direct gap is 5.93 eV, at Γ. Other k-points, in another valley or along a flat band, lie so near an edge in energy that whether the gap is direct is too close to tell. Taken at face value, the valence band is 0.01 eV lower at a point near k = (0, 0.08, 0.12) than at the zone-boundary point k = (0.5, 0, 0.5). In r²SCAN the valence-band top is at a point near k = (0, 0.08, 0.12), where G₀W₀'s band is too near its own top to tell which is higher. Here k is in the reciprocal axes of the conventional cell.", "In r²SCAN, G₀W₀'s two edge states lie 4.29 eV apart. With bare exact exchange in place of r²SCAN's exchange and correlation they would lie 14.6 eV apart, so screening takes back 8.7 eV. The quasiparticles' weights Z are 0.76 at the top and 0.82 at the bottom.", "Convergence: 27 k-points, with the screening and the empty bands cut off at 100 eV, give an unconverged 5.55 eV. Extrapolating the mesh, from 8 and 27 points, changes that by +0.01 eV. Extrapolating the basis, by runs with harder PAW files and cutoffs of up to 260 eV on a coarser mesh, and by a remainder that is fitted to higher cutoffs in small cells, changes it by +0.35 eV. An edge lies between the mesh's points, where the correction is interpolated. The numerical error is about ±0.08 eV, mostly from the basis.", "Spin–orbit coupling changes r²SCAN's gap by under 0.02 eV."], "on_the_method": {"caveats": ["An edge lies between the mesh's points, where the correction is interpolated. The numerical error is about ±0.08 eV, mostly from the basis."], "uncertainty_of_the_calculation": {"band gap": "0.08 eV"}}}, "run_times": {"this_calculation": ["G₀W₀@r²SCAN quasiparticle energies with their ground state, 4 runs (20 atoms): from 10 s (2 k-points, 711 bands, 100 eV screening cutoff) to 35 s (2 k-points, 1,417 bands, 165 eV screening cutoff) on 4 vCPUs (AMD EPYC), summing to 94 s.", "G₀W₀@r²SCAN quasiparticle energies with their ground state, 2 runs (20 atoms): 41 s (3×3×3 k-mesh, 711 bands, 100 eV screening cutoff) and 66 s (2 k-points, 2,724 bands, 260 eV screening cutoff) on 16 vCPUs (AMD EPYC).", "r²SCAN single point with band energies, 2 runs (20 atoms, 36 k-points): 7 s (bands at 8 k-points) and 9 s (bands at 2 k-points) on 4 vCPUs.", "r²SCAN+SOC single point with band energies (20 atoms, 36 k-points, with a search for the band edges over many further k-points): 16 s on 16 vCPUs (AMD EPYC).", "Together these used 40 vCPU-minutes."]}}